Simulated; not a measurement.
{"formula": "La4ZnSn8", "space_group": "Pmm2", "property": "orbital make-up of the electronic states", "method": {"name": "r²SCAN, with Löwdin's projections of the states", "program": "our DFT code", "known_error": "In our tests on 61 crystals, our DFT code and VASP agreed within 0.05 eV on a centre and 1 point on a share nine times in ten, but another choice of orbitals often changes a share by 10 to 60% of itself, and typically moves a centre by 0.1 eV, or by 0.3 for an early metal's d and 0.7 for a metal's p."}, "notes": ["Our DFT code projects the states on free atoms' orbitals, made orthogonal by Löwdin's method, and our own script averages over energy, so counts and shares are approximate.", "A shell's centre is the mean energy of the middle 80% of its filled states, over all its element's atoms, and its marks are the means around their 10% and 90% points. Its count includes its share of the bonds, so a formally empty shell has one too.", "In our tests against measurement (in arXiv:1505.05245 and arXiv:2007.11150), r²SCAN put the d states of Zn and Cd 1.6 to 3.2 eV too high.", "Energies are from the Fermi level, and states are counted down to −12 eV, or −17 for La 5d, Zn 3d, Sn 5s and Sn 5p. A shell may have gaps between its marks, so its centre is a mean and needn't be a level. Weight in a distant band can pull a mark far out, and the centre too.", "Densities of states are of both spins, and are converged to about 5%, except beside narrow peaks and in dips. Those at the Fermi level are averaged over about 0.1 eV, so beside a steep edge they take in its tail.", "The rest of the states lies in shells that aren't named, such as most elements' outer s, or in no orbital, as between the atoms. Most metals' empty p shells aren't projected on, so their neighbours' counts and shares take in part of that weight.", "The d shell of La is wide enough to take in part of the neighbours' states, so its weight in the filled states and at the Fermi level can be too high.", "The f shell of La is empty in the free atom, so its count is mixed in from other states, and its weight in the filled states and at the Fermi level depends much on the projection.", "These states are calculated without spin–orbit coupling, which would split Sn 5p."], "structure": {"cell": {"a": 4.447, "b": 4.58, "c": 18.405}, "sites": [["La", "1a", 0, 0, 0], ["La", "1b", 0, 0.5, 0.4894], ["La", "1c", 0.5, 0, 0.2062], ["La", "1d", 0.5, 0.5, 0.7022], ["Zn", "1a", 0, 0, 0.772], ["Sn", "1a", 0, 0, 0.3524], ["Sn", "1a", 0, 0, 0.6321], ["Sn", "1b", 0, 0.5, 0.1564], ["Sn", "1b", 0, 0.5, 0.8584], ["Sn", "1c", 0.5, 0, 0.5318], ["Sn", "1c", 0.5, 0, 0.8588], ["Sn", "1d", 0.5, 0.5, 0.0539], ["Sn", "1d", 0.5, 0.5, 0.3433]], "relaxed_in": "r²SCAN", "starting_structure": "a calculated one from the Alexandria database"}, "values": {"filled_shells": {"La 5d": {"electrons_per_atom": 2.2, "centre_eV": -1.96, "lower_mark_eV": -6.8, "upper_mark_eV": -0.4}, "La 4f": {"electrons_per_atom": 0.1, "centre_eV": -1.35, "lower_mark_eV": -4.7, "upper_mark_eV": -0.2}, "Zn 3d": {"electrons_per_atom": 9.9, "centre_eV": -7.94, "lower_mark_eV": -8.3, "upper_mark_eV": -7.5}, "Sn 5s": {"electrons_per_atom": 1.4, "centre_eV": -7.04, "lower_mark_eV": -9.2, "upper_mark_eV": -3.4}, "Sn 5p": {"electrons_per_atom": 2.7, "centre_eV": -2.23, "lower_mark_eV": -6.3, "upper_mark_eV": -0.6}}, "states_at_the_fermi_level_per_eV_per_atom": 0.32, "mean_states_per_eV_per_atom_in_ranges_from_the_fermi_level": {"−1.5 to 0 eV": 0.7, "−0.3 to 0 eV": 0.43, "0 to 0.3 eV": 0.27, "0 to 1.5 eV": 0.51}, "shares_at_the_fermi_level_percent": {"Sn 5p": 48, "La 5d": 38, "La 4f": 6, "Sn 5s": 5, "the rest": 4}, "states_at_the_fermi_level_per_eV_per_atom_of_its_element": {"La 5d": 0.39, "La 4f": 0.059, "Zn 3d": 0.008, "Sn 5s": 0.025, "Sn 5p": 0.25}}, "ground_state": {"method": "r²SCAN", "program": "our DFT code", "energy_above_hull_meV_per_atom": 14, "magnetic_order": "none"}, "notes_on_the_results": {"notes": ["Within 1.5 eV of the Fermi level the density of states, per eV and atom and averaged over about 0.1 eV, is highest (1.18) at the upper end of that range. Within 1.5 eV of the Fermi level it is lowest (0.26) at +0.15 eV."]}, "run_times": {"this_property": ["Our DFT code, r²SCAN single point with density of states (13 atoms, 192 k-points, 840-point k-mesh for the density of states): 2.2 min on 16 vCPUs (Intel Xeon)."]}}